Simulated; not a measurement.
{"formula": "FeRuAlSi", "space_group": "F-43m", "property": "orbital make-up of the electronic states", "method": {"name": "r²SCAN, with Löwdin's projections of the states", "program": "our DFT code", "known_error": "In our tests on 61 crystals, our DFT code and VASP agreed within 0.05 eV on a centre and 1 point on a share nine times in ten, but another choice of orbitals often changes a share by 10 to 60% of itself, and typically moves a centre by 0.1 eV, or by 0.3 for an early metal's d and 0.7 for a metal's p."}, "notes": ["Our DFT code projects the states on free atoms' orbitals, made orthogonal by Löwdin's method, and our own script averages over energy, so counts and shares are approximate.", "A shell's centre is the mean energy of the middle 80% of its filled states, over all its element's atoms, and its marks are the means around their 10% and 90% points. Its count includes its share of the bonds, so a formally empty shell has one too.", "Energies are from the Fermi level, and states are counted down to −12 eV, or −17 for Al 3p and Si 3p. A shell may have gaps between its marks, so its centre is a mean and needn't be a level. Weight in a distant band can pull a mark far out, and the centre too.", "Densities of states are of both spins, and are converged to about 5%, except beside narrow peaks and in dips. Those at the Fermi level are averaged over about 0.1 eV, so beside a steep edge they take in its tail.", "The rest of the states lies in shells that aren't named, such as most elements' outer s, or in no orbital, as between the atoms. Most metals' empty p shells aren't projected on, so their neighbours' counts and shares take in part of that weight.", "The remaining notes are on the crystal's structure and ground state.", "r²SCAN puts the magnetic metals Cr, Fe and Co too low in energy beside many of their compounds, so one that has been made can seem unstable, most of all where that element is among its competing phases."], "caution": "The crystal's structure or ground state is in some doubt; see the notes after the results.", "values": {"filled_shells": {"Fe 3d": {"electrons_per_atom": 7.2, "centre_eV": -1.32, "lower_mark_eV": -4.0, "upper_mark_eV": -0.3}, "Ru 4d": {"electrons_per_atom": 7.7, "centre_eV": -2.9, "lower_mark_eV": -6.0, "upper_mark_eV": -0.8}, "Al 3p": {"electrons_per_atom": 2.1, "centre_eV": -4.56, "lower_mark_eV": -9.9, "upper_mark_eV": -1.1}, "Si 3p": {"electrons_per_atom": 2.7, "centre_eV": -4.79, "lower_mark_eV": -7.5, "upper_mark_eV": -1.6}}, "states_at_the_fermi_level_per_eV_per_atom": 0.59, "mean_states_per_eV_per_atom_in_ranges_from_the_fermi_level": {"−1.5 to 0 eV": 1.24, "−0.3 to 0 eV": 0.84, "0 to 0.3 eV": 0.35, "0 to 1.5 eV": 0.22}, "shares_at_the_fermi_level_percent": {"Fe 3d": 61, "Ru 4d": 26, "Al 3p": 4, "Si 3p": 4, "the rest": 5}, "states_at_the_fermi_level_per_eV_per_atom_of_its_element": {"Fe 3d": 1.43, "Ru 4d": 0.61, "Al 3p": 0.1, "Si 3p": 0.089}}, "structure": {"cell": {"a": 5.736}, "sites": [["Fe", "4a", 0, 0, 0], ["Ru", "4b", 0.5, 0.5, 0.5], ["Al", "4c", 0.25, 0.25, 0.25], ["Si", "4d", 0.75, 0.75, 0.75]], "relaxed_in": "r²SCAN", "starting_structure": "a calculated one from the Alexandria database"}, "ground_state": {"method": "r²SCAN", "program": "our DFT code", "energy_above_hull_meV_per_atom": 99, "magnetic_order": "antiferromagnetic", "kind_of_order_is_decided_in_this_method": false}, "notes_on_the_results": {"notes": ["Within 1.5 eV of the Fermi level the density of states, per eV and atom and averaged over about 0.1 eV, is highest (1.79) at −0.80 eV. It stays above half of that from −1.48 to −0.23 eV. Within 1.5 eV of the Fermi level it is lowest (0.084) at +1.15 eV.", "The remaining notes are on the crystal's structure and ground state.", "The magnetic order is undecided, since the lowest states are too close to rank with confidence. DFT often gives a metal weak moments that the real one lacks, so this one's may not be real."]}, "run_times": {"this_property": ["Our DFT code, r²SCAN single point with density of states (8 atoms, 10×10×10 k-mesh, 19×19×19 k-mesh for the density of states, spin-polarised): 84 s on 16 vCPUs (AMD EPYC)."]}}